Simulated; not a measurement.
{"molecule": "Ni(MeCp)H", "what": "The cross section and rate for the ionisation of hydrido(methylcyclopentadienyl)nickel by electrons, with its polarisability, in the gas", "formula": "C6H8Ni", "ligands": {"MeCp": "methylcyclopentadienyl"}, "about": "Each species is calculated as one molecule in vacuum, in its lowest form found. Molecules are chosen to fill series, and some have never been made.", "series": ["The ions of M(MeCp)H, in the gas", "The ions of NiHX, in the gas", "The ions of Ni(MeCp)X, in the gas", "The ions of Ni(MeCp)₂₋ₙHₙ, in the gas"], "method": {"structure": "The lowest form found of the neutral, a triplet, from starts that the learned potential OrbMol-v2 proposed. It was relaxed in ωB97X-D3(BJ), in PySCF.", "cross_section": "The binary-encounter-Bethe (BEB) model of Kim and Rudd (Phys. Rev. A 50, 3954), a formula with no fitted constant, on the binding and kinetic energies of Hartree–Fock orbitals from PySCF 2.15.1. Those are in def2-TZVP. The level with the largest share (92%) of the orbital that ωB97X-D3(BJ)'s ion lacks is moved to ωB97M-V's vertical ionisation energy, as is any that lies above that, and the others keep Hartree–Fock's energies, which are often too deep. The rates depend strongly on those levels, so they're rougher than the peak. It's the total over all the ions that a collision gives, but leaves out excitation followed by autoionisation. Orbitals of like energies are listed together. Atoms beyond Ne have that basis uncontracted, and SBKJC core potentials, after Huo and Kim (Chem. Phys. Lett. 319, 576). Ionisation from those cores is left out.", "on_G₀W₀'s_levels": "The same sum, on ωB97X-D3(BJ)'s orbitals in that basis, with their binding energies from PySCF's G₀W₀ (density-fitted, by analytic continuation), and with no level moved. Each estimates a band of the photoelectron spectrum, without spin–orbit coupling, though beyond about 20 eV a real band often breaks up into satellites. Levels that DFT puts deeper than 40 eV only keep DFT's energies, and are marked so. A level's make-up is Löwdin's, in the free atoms' orbitals. Each spin has levels of its own, which only roughly stand for the ion's multiplets.", "dipole_and_polarisability": "ωB97M-V without its VV10 term, in PySCF, with all electrons in x2c-TZVPPall and diffuse functions. The polarisability is the electronic part alone, from the dipole in small static fields."}, "checks_against_measurements": ["On 1 measured peak cross section of a transition metal's compound, BEB on Hartree–Fock's levels is off by 0.30 Å² (2.0%), but that is too few to judge. BEB on G₀W₀'s levels is off by 9.7%.", "The rates, and the cross sections away from the peak, aren't checked.", "On 23 measured first photoelectron bands of transition metals' compounds (mostly closed shells), G₀W₀ is off by a mean of 0.25 eV (2.6%) and at most 0.7 eV, which passes the limit of 5% that was set beforehand. Their deeper levels aren't checked.", "On 16 measured polarisabilities (of hydrides, halides, three metallocenes and OsO4), ωB97M-V is off by a mean of 0.31 Å³ (3.6%), which passes the limit of 6% that was set beforehand, as do its trends. It had no case like this one, so this counts as unchecked."], "doubts": ["Some of these results are doubtful; see the notes after them."], "vertical_ionisation_energy_eV": {"ωB97M-V": 8.12, "PBE0-D3(BJ)": 8.03, "r²SCAN-D4": 7.78, "B2GP-PLYP-D3(BJ)": 8.29, "CCSD(T)": 8.11}, "Hartree–Fock_orbitals_[binding_eV,kinetic_eV,electrons]": [[8.5, 36.5, 1, "moved to the ionisation energy"], [8.7, 34.7, 1], [9.0, 34.8, 1], [9.4, 34.5, 1], [10.3, 20.1, 1], [11.1, 23.4, 1], [13.6, 36.3, 2], [14.1, 41.9, 2], [14.4, 36.4, 1], [14.5, 29.0, 1], [14.9, 39.1, 3], [15.0, 51.2, 1], [15.7, 34.3, 1], [15.8, 29.3, 1], [15.9, 51.7, 1], [16.1, 28.4, 1], [16.4, 210.4, 2], [17.0, 182.6, 1], [18.0, 131.0, 1], [18.4, 203.6, 1], [18.4, 231.5, 1], [18.9, 54.0, 1], [19.4, 138.0, 1], [19.9, 41.0, 1], [20.1, 100.2, 1], [20.3, 198.2, 2], [20.5, 37.6, 1], [20.6, 92.8, 1], [24.7, 39.3, 1], [24.8, 43.4, 1], [26.4, 43.1, 2], [27.8, 39.0, 2], [32.4, 38.1, 2], [86.0, 125.7, 3], [92.9, 127.6, 3], [132.6, 66.3, 1], [138.4, 66.9, 1], [305.8, 435.9, 12]], "BEB_cross_section_Å²": {"10 eV": 0.435, "12 eV": 1.32, "15 eV": 2.75, "20 eV": 5.92, "30 eV": 10.7, "50 eV": 14.9, "70 eV": 15.9, "100 eV": 15.7, "200 eV": 12.8, "500 eV": 7.86, "1000 eV": 4.88}, "its_peak": {"eV": 78, "Å²": 15.9}, "BEB_rate_coefficient_for_Maxwellian_electrons_m³_per_s": {"kT = 2 eV": {"value": 6.4e-16, "with_the_methods'_highest_and_lowest_ionisation_energies": [6.2e-16, 6.9e-16]}, "kT = 3 eV": {"value": 4.2e-15, "with_the_methods'_highest_and_lowest_ionisation_energies": [4.1e-15, 4.4e-15]}, "kT = 5 eV": {"value": 2.3e-14, "with_the_methods'_highest_and_lowest_ionisation_energies": [2.3e-14, 2.4e-14]}, "kT = 10 eV": {"value": 1.1e-13, "with_the_methods'_highest_and_lowest_ionisation_energies": [1.1e-13, 1.1e-13]}}, "on_G₀W₀'s_levels": {"G₀W₀_levels_[binding_eV,kinetic_eV,electrons,make-up]": [[8.2, 56.7, 1, "69% C 2p"], [8.6, 53.6, 1, "91% C 2p"], [9.0, 39.6, 1, "67% C 2p, 20% H 1s"], [9.3, 64.3, 1, "78% C 2p, 20% Ni 3d"], [9.7, 30.1, 1, "53% H 1s, 22% C 2p"], [9.8, 218.8, 2, "92% Ni 3d"], [10.0, 79.9, 1, "42% H 1s, 32% Ni 3d"], [10.8, 204.1, 1, "83% Ni 3d"], [11.1, 215.9, 2, "86% Ni 3d"], [11.7, 204.8, 1, "80% Ni 3d"], [12.6, 69.0, 1, "58% C 2p, 23% H 1s"], [12.6, 99.4, 1, "57% C 2p, 29% Ni 3d"], [12.7, 38.6, 1, "70% C 2p, 26% H 1s"], [12.7, 128.9, 1, "43% C 2p, 42% Ni 3d"], [13.1, 41.8, 1, "85% C 2p"], [13.1, 66.5, 1, "67% C 2p"], [13.7, 37.2, 2, "70% C 2p, 22% H 1s"], [13.7, 43.4, 1, "64% C 2p, 24% H 1s"], [13.7, 129.7, 1, "50% Ni 3d, 35% C 2p"], [14.0, 36.8, 1, "69% C 2p, 27% H 1s"], [14.2, 95.0, 1, "45% C 2p, 32% Ni 3d"], [14.4, 68.8, 1, "52% C 2p, 26% H 1s"], [14.8, 28.4, 3, "72% C 2p"], [17.0, 36.4, 2, "60% C 2p, 21% H 1s"], [18.0, 34.1, 2, "52% C 2p, 25% H 1s"], [18.4, 36.6, 2, "51% C 2p, 24% C 2s"], [21.7, 40.6, 2, "46% C 2s, 30% C 2p"], [22.7, 42.6, 2, "55% C 2s, 30% C 2p"], [24.1, 39.4, 2, "58% C 2s, 24% C 2p"], [27.4, 38.6, 2, "64% C 2s, 25% C 2p"], [73.8, 125.4, 3, "100% Ni 3p", "DFT's"], [76.4, 126.5, 3, "100% Ni 3p", "DFT's"], [114.9, 66.0, 1, "98% Ni 3s", "DFT's"], [117.2, 66.4, 1, "98% Ni 3s", "DFT's"], [280.0, 435.5, 12, "99% C 1s", "DFT's"]], "BEB_cross_section_Å²": {"10 eV": 0.373, "12 eV": 1.23, "15 eV": 2.98, "20 eV": 6.58, "30 eV": 12.0, "50 eV": 16.7, "70 eV": 18.0, "100 eV": 17.9, "200 eV": 14.9, "500 eV": 9.29, "1000 eV": 5.79}, "its_peak": {"eV": 82, "Å²": 18.1}, "BEB_rate_coefficient_for_Maxwellian_electrons_m³_per_s": {"kT = 2 eV": 6.3e-16, "kT = 3 eV": 4.3e-15, "kT = 5 eV": 2.5e-14, "kT = 10 eV": 1.2e-13}, "agreement": "Its first level, at 8.16 eV, is 1% above ωB97M-V's vertical ionisation energy. Its peak is 14% above that on Hartree–Fock's levels, and its rate at kT = 3 eV is 4% above theirs."}, "in_ωB97M-V": {"dipole_moment_D": 1.83, "mean_polarisability_Å³": 13.9}, "atoms_in_ωB97X-D3(BJ)_Å": "Ni 0.000 0.000 0.000; C -1.064 -0.751 1.735; C 0.097 -0.063 2.195; C 1.227 -0.653 2.986; C -0.009 1.286 1.747; C -1.241 1.436 1.040; C -1.894 0.175 1.032; H -1.275 -1.809 1.893; H 2.173 -0.139 2.765; H 1.034 -0.559 4.068; H 1.355 -1.720 2.755; H 0.733 2.068 1.915; H -1.607 2.351 0.575; H -2.850 -0.050 0.560; H 1.251 -0.643 -0.626", "notes_on_the_results": {"doubts": ["In ωB97M-V, Ni(MeCp)H⁺ at the neutral's structure is a mixture of spins (⟨S²⟩ is 1.13, against 0.75 for a pure doublet), and no energy is corrected for that."]}, "run_times": ["ωB97X-D3(BJ) relaxations of a neutral species, with its vibrations, and its single points in four functionals and with spin–orbit coupling, and its ions at that structure, its Hartree–Fock orbitals and its dipole in small fields, in PySCF (15 atoms): 1,601 s on 8 vCPUs (AMD EPYC).", "ωB97X-D3(BJ) single points of a neutral and its cation, with the neutral's Hartree–Fock orbitals and G0W0 levels, in PySCF (15 atoms): 244 s on 8 vCPUs (AMD EPYC)."]}